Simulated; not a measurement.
{"formula": "Fe3Ni", "space_group": "P2/m", "property": "orbital make-up of the electronic states", "method": {"name": "r²SCAN, with Löwdin's projections of the states", "program": "our DFT code", "known_error": "In our tests on 61 crystals, our DFT code and VASP agreed within 0.05 eV on a centre and 1 point on a share nine times in ten, but another choice of orbitals often changes a share by 10 to 60% of itself, and typically moves a centre by 0.1 eV, or by 0.3 for an early metal's d and 0.7 for a metal's p."}, "notes": ["Our DFT code projects the states on free atoms' orbitals, made orthogonal by Löwdin's method, and our own script averages over energy, so counts and shares are approximate.", "A shell's centre is the mean energy of the middle 80% of its filled states, over all its element's atoms, and its marks are the means around their 10% and 90% points. Its count includes its share of the bonds, so a formally empty shell has one too.", "Energies are from the Fermi level, and states are counted down to −12 eV. A shell may have gaps between its marks, so its centre is a mean and needn't be a level. Weight in a distant band can pull a mark far out, and the centre too.", "Densities of states are of both spins, and are converged to about 5%, except beside narrow peaks and in dips. Those at the Fermi level are averaged over about 0.1 eV, so beside a steep edge they take in its tail.", "The rest of the states lies in shells that aren't named, such as most elements' outer s, or in no orbital, as between the atoms. Most metals' empty p shells aren't projected on, so their neighbours' counts and shares take in part of that weight.", "The remaining notes are on the crystal's structure and ground state.", "r²SCAN puts the magnetic metals Cr, Fe and Co too low in energy beside many of their compounds, so one that has been made can seem unstable, most of all where that element is among its competing phases.", "r²SCAN can give a metal moments that are too large, or that the real one lacks, and can choose the wrong order."], "values": {"filled_shells": {"Fe 3d": {"electrons_per_atom": 6.7, "centre_eV": -2.71, "lower_mark_eV": -4.8, "upper_mark_eV": -1.0}, "Ni 3d": {"electrons_per_atom": 8.8, "centre_eV": -2.71, "lower_mark_eV": -4.4, "upper_mark_eV": -1.2}}, "states_at_the_fermi_level_per_eV_per_atom": 0.59, "mean_states_per_eV_per_atom_in_ranges_from_the_fermi_level": {"−1.5 to 0 eV": 1.04, "−0.3 to 0 eV": 0.58, "0 to 0.3 eV": 0.68, "0 to 1.5 eV": 0.67}, "shares_at_the_fermi_level_percent": {"Fe 3d": 58, "Ni 3d": 24, "the rest": 17}, "states_at_the_fermi_level_per_eV_per_atom_of_its_element": {"Fe 3d": 0.46, "Ni 3d": 0.57}}, "structure": {"cell": {"a": 2.466, "b": 4.026, "c": 4.713, "beta": 100.17}, "sites": [["Fe", "1a", 0, 0, 0], ["Fe", "2n", 0.2473, 0.5, 0.7519], ["Ni", "1g", 0.5, 0, 0.5]], "relaxed_in": "r²SCAN", "starting_structure": "a calculated one from the Alexandria database"}, "ground_state": {"method": "r²SCAN", "program": "our DFT code", "energy_above_hull_meV_per_atom": 28, "magnetic_order": "ferromagnetic"}, "notes_on_the_results": {"notes": ["Within 1.5 eV of the Fermi level the density of states, per eV and atom and averaged over about 0.1 eV, is highest (1.77) at −1.30 eV. Within 1.5 eV of the Fermi level it is lowest (0.47) at +1.05 eV."]}, "run_times": {"this_property": ["Our DFT code, r²SCAN single point with density of states (4 atoms, 1,080 k-points, 6,048-point k-mesh for the density of states, spin-polarised): 39 s on 16 vCPUs (AMD EPYC)."]}}